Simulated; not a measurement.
{"formula": "Tm5Ir4Ge10", "space_group": "P4/mbm", "property": "Mössbauer parameters", "of": {"nucleus": "193Ir"}, "method": {"name": "r²SCAN", "program": "our DFT code", "known_error": "These runs use's own PAW data, which differ from the ground state's."}, "notes": ["Spin–orbit coupling is left out, which can move the gradients at and beside Ir. In our tests it moved some heavy elements' by next to nothing, and Bi's in Bi₂Se₃ by over half.", "The remaining notes are on the crystal's structure and ground state.", "Tm is calculated as trivalent, with its 4f electrons held in the core, so their moment and levels are left out. Its PAW file is pslibrary's, regenerated with an added f projector that was set by agreement with VASP.", "The ground state's values with spin–orbit coupling are our DFT code's without it, plus the changes that VASP finds in r²SCAN, since our DFT code can't add it with our PAW files that hold 4f electrons in the core."], "structure": {"cell": {"a": 12.879, "c": 4.271}, "sites": [["Tm", "2a", 0, 0, 0], ["Tm", "4h", 0.1155, 0.6155, 0.5], ["Tm", "4h", 0.3273, 0.8273, 0.5], ["Ir", "8i", 0.0193, 0.246, 0], ["Ge", "4g", 0.4331, 0.9331, 0], ["Ge", "8i", 0.1647, 0.7997, 0], ["Ge", "8j", 0.0063, 0.1546, 0.5]], "relaxed_in": "r²SCAN", "starting_structure": "a calculated one from the Materials Project"}, "values": {"sites": {"Ir": {"isomer_shift_mm_per_s": -0.04, "quadrupole_splitting_mm_per_s": -1.59, "Vzz_1e21_V_per_m2": -9.53, "asymmetry": 0.71, "Vzz_axis": "at right angles to c"}}}, "ground_state": {"method": "r²SCAN", "program": "our DFT code", "energy_above_hull_meV_per_atom": 0, "magnetic_order_without_4f_moments": "none"}, "notes_on_the_results": {"notes": ["The parameters are for atoms at rest. Velocities are for the γ ray of 73 keV. The splitting has the sign of eQVzz, for the ground level's tabulated quadrupole moment Q of +751 mb (Stone, IAEA, INDC(NDS)-0833, 2021).", "By Löwdin's projections in our DFT code, Ir's d orbitals hold 8.08 electrons, and dxy + dx²−y² − (dxz + dyz)/2 − dz² is −0.06, with z along the axis of Vzz. These counts move charge from anions to cations, so they compare only between sites with like neighbours, and to about 0.03 electron. A positive imbalance makes Vzz more positive, but uneven p orbitals, which aren't counted, often outweigh it.", "The isomer shift is against Ir metal, from the density at the nucleus by a straight line that is fitted to the measured shifts of 7 sites. So few sites make the known error itself unsure, and five of them are complex ions, which we calculated in salts of our own choice. Any hyperfine field from the 4f moments of Tm is left out."]}, "run_times": {"this_property": ["Our DFT code, r²SCAN single point with electric field gradients (38 atoms, 144 k-points): 3.8 min on 4 vCPUs (Intel Xeon).", "Our DFT code, r²SCAN single point with electric field gradients on a coarser k-mesh as a check (38 atoms, 80 k-points): 2.7 min on 4 vCPUs (Intel Xeon).", "Our DFT code, r²SCAN single point (38 atoms, 126 k-points): 67 s on 16 vCPUs (Intel Xeon).", "Together these used 44 vCPU-minutes."]}}